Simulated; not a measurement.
{"formula": "Sr2NiPtO6", "space_group": "C2/m", "property": "band gap", "method": {"name": "HSE06, without phonons or spin–orbit coupling", "program": "dft", "known_error": "In our tests on 44 magnetic insulators of 3d metals, HSE06 missed the measured gap, mostly an edge of absorption, by 0.7 eV on average, and was usually too wide."}, "notes": ["The least direct gap is taken within one spin.", "HSE06's band edges were sought on its k-mesh, at points where the ground state's bands lie at or near their edges, and where its own levels pointed to a narrower gap. So a place that symmetry doesn't fix is usually taken from those bands, and is only rough.", "HSE06 with spin–orbit coupling isn't set up here for magnets.", "Spin–orbit coupling, which is left out, may change this gap.", "Coordinates of k are in the reciprocal axes of the conventional cell.", "The remaining notes are on the crystal's structure and ground state.", "The magnetic orders were compared without spin–orbit coupling, which is strong on Pt, and can change which is lowest.", "r²SCAN+U can choose the wrong magnetic order, or give one to a crystal that really has none."], "caution": "Some of these results are doubtful; see the notes after them.", "structure": {"cell": {"a": 9.639, "b": 5.543, "c": 5.65, "beta": 125.75}, "sites": [["Sr", "4i", 0.2508, 0, 0.747], ["Ni", "2a", 0, 0, 0], ["Pt", "2d", 0, 0.5, 0.5], ["O", "4i", 0.2547, 0, 0.191], ["O", "8j", 0.0337, 0.2539, 0.2913]], "relaxed_in": "r²SCAN+U (U = 2.4 eV on Ni)", "starting_structure": "a calculated one from the Open Quantum Materials Database"}, "values": {"band_gap_eV": 0.6, "gap_type": "indirect", "valence_top_at": "near k = (1.1, 0, −0.3)", "conduction_bottom_at": "zone-boundary point k = (1, 0, −0.5)", "least_direct_gap_eV": 0.68, "least_direct_gap_at": "near k = (1.1, 0, −0.3)", "band_gap_with_spin_orbit_eV": null, "sizes_of_the_largest_moments_within_atomic_spheres_μB": {"Ni": 1.75, "Pt": 0.69, "O": 0.23}}, "ground_state": {"method": "r²SCAN+U", "program": "dft", "energy_above_hull_meV_per_atom": 42, "band_gap_eV": 0.0, "band_gap_with_spin_orbit_eV": 0.0, "magnetic_order": "ferromagnetic", "kind_of_order_is_decided_in_this_method": false}, "notes_on_the_results": {"notes": ["Both edges belong to the minority spin.", "HSE06 can hold up moments and open a false gap in a compound of a 4d or 5d metal that is really a metal, as many ruthenates and molybdates are.", "The structure was relaxed as a metal's, since r²SCAN+U leaves it no gap.", "The remaining notes are on the crystal's structure and ground state.", "The crystal's relaxation began in space group P-1 with 10 atoms in the primitive cell, and ended within 0.03 Å of the higher symmetry of space group C2/m.", "The magnetic order is undecided, since the lowest states are too close to rank with confidence.", "The crystal comes out as a metal with its U, which suits insulators: a U favours moments, and an order of charges or orbitals that would open a gap can be missed."]}, "run_times": {"this_property": ["HSE06 single point with band energies, 5 runs (10 atoms, 5×5×5 k-mesh, spin-polarised): from 48 s (bands at 1 k-point) to 76 s (bands at 18 k-points) on 16 vCPUs (AMD EPYC), summing to 5.2 min.", "PBEsol+U single point, 4 runs (10 atoms, 3×3×3 k-mesh, spin-polarised): 7 to 11 s each on 4 vCPUs (AMD EPYC), summing to 37 s.", "PBEsol+U search for the lowest filling of the orbitals (10 atoms, 3×3×3 k-mesh, spin-polarised, light settings): 44 s on 4 vCPUs (AMD EPYC).", "Together these used 89 vCPU-minutes."]}}